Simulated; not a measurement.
{"material": "amorphous SiO₂/largely crystalline HfO₂ with an oxide layer of 75% Gd and 25% Ra", "family": "dipole layers between amorphous silica and largely crystalline hafnia", "design": {"dopant": "Gd", "codopant": "Ra", "share": 25}, "added_cations_1e14_per_cm2": {"Gd": 5.44, "Ra": 1.81}, "method": "Learned potentials made this structure. NEP89 quenched the two films, and PET-MAD relaxed them, and then, with every mass set to 25 u, melted the middle of the stack at 5000 K, held it at 3200 K for 4.5 ps, cooled it to 1400 K in 9 ps and then to 100 K, and relaxed it. r²SCAN in VASP at 420 eV (PAW, Γ point, dipole correction) then relaxed it for up to 12 steps, towards 0.12 eV/Å. Atoms tagged 0 stayed where the potentials put them, and those tagged 2 moved as one body. A threshold shift is the vacuum step of a blank, which is the same stack with a layer of HfO₂, less this stack's. The learned potential is poor for open 4f shells, so it melted Y in place of Gd, and only the DFT relaxation tells the two apart. There Gd is trivalent, with its 4f electrons held in the core, so their levels are left out of the gap. Our DFT code has no PAW file of Eu, Gd or Yb with 4f in the core, so VASP calculated these cells. The undoped ones are our DFT code's.", "check_against_measurements": "This method missed its check: for six elements, differences between mean shifts were 0.32 V off, where 0.25 was allowed and predicting no change gives 0.44. That supports a large change's direction, and not its size. The other quantities are unchecked. Measured with Gd alone, in other stacks: about −0.35 V from a cap of unknown dose, though +0.11 V without the gate's silicon overlayer (Caraveo-Frescas et al., Applied Physics Letters, 2012). No measured shift was compared for Ra.", "limits": "There is no silicon channel, gate metal or fixed charge, and the layer was put at the interface by hand. The potentials have no explicit long-range electrostatics. PET-MAD's energies favour large dipoles more than r²SCAN's do, so it probably exaggerates differences between layers. The slab's free faces can set its gap. The melt's height is fixed by an assumed volume for each oxide, which the added thickness mostly repeats.", "note": "This is one small glass. Its step scatters from glass to glass by 0.6 to 1.2 V, depending on the layer, so only the mean of many is a prediction. A state's shares are of its weight inside VASP's PAW spheres, and another division would give other shares.", "zero_of_the_shifts": "The blank only adds HfO₂ to HfO₂, which should shift nothing, yet its vacuum step lies 0.26 ± 0.05 V from that of the stack with no layer, for an unknown cause. So the zero of these shifts is unsure by about that much, and those from the blank were mostly more negative than the measured ones.", "threshold_shift_of_all_cells_V": {"mean": -0.665, "standard_error": 0.073, "cells": 128, "mean_from_the_stack_with_no_layer": -0.4}, "r2SCAN": {"vacuum_step_hafnia_less_silica_eV": -0.938, "slab_gap_eV": 4.368, "highest_filled_state_shares": {"O": 0.92, "Si": 0.0, "Hf": 0.07, "Gd": 0.01, "Ra": 0.0}, "lowest_empty_state_shares": {"O": 0.28, "Si": 0.07, "Hf": 0.2, "Gd": 0.42, "Ra": 0.04}, "threshold_shift_V": -0.207, "largest_force_left_eV_per_angstrom": 0.141, "dopants": {"Gd": {"effective_coordination_number": 5.41, "oxygen_bond_angstrom": 2.292, "share_of_its_oxygens_on_Si": 0.62, "share_of_its_oxygens_on_Hf": 0.46}, "Ra": {"effective_coordination_number": 6.26, "oxygen_bond_angstrom": 2.834, "share_of_its_oxygens_on_Si": 0.38, "share_of_its_oxygens_on_Hf": 0.62}}, "Si_O_Si_bridges": 40, "oxygens_on_one_Si": 16, "O_O_bonds": 0}, "structure_from_the_learned_potentials": {"cell_angstrom": [10.5, 10.5, 29.0], "elements": "O O O O O O O O O Si O O Si Si O Si Si Si O O O O O O O Si O O O O O Si O O O O O O O O O O Si Si Si O Si O O O Si O O O Si Si O O Si Si Si O Si O Si Si O O Si O Si Si O Hf O O Hf Hf Hf O O Hf Hf O O O O Hf O O O O Hf Hf Hf Hf Hf O O O O Hf Hf O O O Hf O Hf O O O Hf Hf O O Hf O O Hf O Hf O O O Hf Hf O O O O O O Hf O O O O O O O O O O O O Gd O O Ra O Gd Gd Ra Gd O O O Gd O O Gd O", "tags": "0110111011010100010100100010011100100001110011011111110100010000010011112111221212211112112211111122211222221222112122222212122111112212221211111111111111111111111", "positions_angstrom": [[2.528, 2.356, 7.946], [2.637, 7.858, 11.097], [9.5, 1.152, 10.544], [9.384, 2.866, 5.673], [5.277, 3.285, 12.959], [0.186, 3.522, 11.714], [6.932, 5.047, 11.644], [5.701, 1.542, 8.331], [0.408, 6.005, 12.566], [2.759, 6.806, 9.914], [9.777, 0.232, 5.942], [1.988, 5.41, 10.536], [1.121, 2.605, 8.72], [1.071, 1.641, 15.836], [4.651, 5.591, 5.403], [5.046, 5.304, 8.557], [5.757, 1.38, 6.718], [9.277, 10.076, 9.975], [10.267, 6.33, 7.758], [10.032, 1.92, 15.299], [6.161, 8.542, 8.06], [0.676, 4.146, 8.563], [5.185, 9.251, 10.366], [8.3, 8.687, 6.391], [2.06, 7.514, 8.544], [2.782, 2.344, 6.327], [0.831, 0.995, 12.538], [6.246, 7.569, 5.617], [6.214, 5.723, 7.525], [2.15, 2.392, 14.857], [10.288, 9.208, 10.851], [7.889, 6.104, 10.862], [2.756, 3.814, 5.639], [6.211, 10.37, 6.244], [3.395, 10.41, 12.172], [10.495, 1.789, 7.878], [9.468, 9.701, 8.397], [2.093, 6.323, 6.234], [4.251, 1.66, 6.105], [4.622, 1.44, 10.649], [1.421, 2.018, 10.182], [6.976, 7.146, 10.035], [6.706, 8.83, 6.563], [8.045, 3.649, 6.259], [4.81, 10.443, 11.379], [6.865, 2.545, 10.825], [3.29, 5.213, 6.222], [5.973, 0.01, 12.535], [1.158, 7.829, 17.601], [4.338, 6.41, 9.562], [1.254, 4.803, 11.859], [7.89, 3.231, 13.253], [7.682, 9.709, 10.125], [5.638, 8.923, 14.737], [1.117, 7.121, 7.272], [6.714, 3.475, 12.186], [1.428, 1.684, 5.678], [7.371, 4.934, 5.431], [9.78, 4.975, 8.524], [0.247, 1.884, 11.329], [6.162, 5.963, 5.92], [6.855, 2.518, 6.282], [9.676, 9.382, 6.826], [8.59, 4.231, 7.699], [10.389, 1.69, 6.246], [6.529, 8.666, 9.64], [3.717, 4.89, 7.752], [0.492, 8.458, 6.581], [5.886, 10.401, 14.164], [9.062, 5.408, 9.948], [5.66, 2.375, 9.735], [9.686, 6.899, 13.142], [3.846, 9.084, 23.597], [3.988, 4.372, 18.107], [0.416, 2.77, 19.639], [9.286, 5.738, 17.757], [2.097, 2.683, 23.167], [2.098, 7.932, 23.164], [0.344, 4.118, 18.111], [7.349, 6.643, 23.533], [5.931, 0.606, 17.515], [3.846, 5.268, 22.066], [5.597, 7.931, 23.165], [1.344, 2.344, 17.316], [7.258, 4.071, 16.103], [3.676, 7.922, 19.103], [7.28, 0.257, 19.78], [0.351, 0.018, 22.066], [0.215, 0.281, 20.009], [0.459, 8.025, 19.941], [0.345, 3.834, 23.59], [5.596, 9.398, 21.777], [2.079, 1.417, 19.44], [5.586, 1.517, 19.391], [5.416, 6.992, 19.422], [0.155, 9.458, 18.454], [7.369, 4.295, 18.232], [7.404, 5.762, 19.813], [0.348, 6.644, 23.533], [3.848, 1.394, 23.539], [2.098, 4.147, 21.775], [7.492, 9.708, 17.791], [2.315, 4.642, 15.054], [9.1, 9.402, 21.773], [2.099, 1.421, 21.585], [9.1, 6.673, 21.579], [9.097, 2.681, 23.16], [0.348, 9.085, 23.591], [9.088, 1.729, 19.473], [7.344, 3.832, 23.586], [5.594, 1.419, 21.579], [7.348, 1.392, 23.53], [9.262, 6.782, 19.534], [2.031, 6.838, 19.389], [5.597, 6.67, 21.581], [9.223, 0.44, 17.895], [5.596, 2.682, 23.16], [9.097, 4.15, 21.772], [9.103, 1.422, 21.577], [0.347, 5.267, 22.065], [2.1, 6.669, 21.582], [7.348, 0.016, 22.064], [8.722, 8.553, 18.942], [3.847, 3.835, 23.593], [5.61, 5.656, 17.899], [7.346, 5.267, 22.065], [3.847, 0.017, 22.07], [0.36, 5.428, 19.851], [7.334, 2.858, 19.714], [9.04, 6.119, 14.437], [3.885, 5.506, 19.894], [3.943, 0.384, 19.953], [2.1, 9.396, 21.773], [9.099, 7.934, 23.161], [6.166, 8.253, 18.072], [3.847, 6.642, 23.537], [0.348, 1.393, 23.536], [5.595, 4.148, 21.77], [5.676, 3.101, 17.931], [7.348, 9.083, 23.59], [9.053, 3.169, 17.902], [3.582, 2.756, 19.173], [0.465, 4.599, 15.913], [1.934, 10.377, 18.236], [4.636, 0.919, 14.621], [10.308, 8.303, 13.74], [3.367, 2.037, 13.019], [2.139, 5.243, 17.928], [5.369, 3.934, 9.379], [6.255, 6.442, 15.042], [8.54, 7.045, 12.033], [0.112, 6.929, 15.97], [1.443, 9.238, 12.127], [3.567, 9.243, 16.647], [9.419, 10.301, 14.852], [2.338, 4.279, 12.996], [1.056, 0.005, 15.678], [7.218, 0.599, 14.863], [5.852, 2.331, 15.856], [8.816, 8.855, 16.308], [2.154, 6.57, 15.115], [9.056, 3.803, 14.901], [4.034, 4.165, 16.005]]}, "structure_after_r2SCAN": {"cell_angstrom": [10.5, 10.5, 29.0], "elements": "O O O O O O O O O Si O O Si Si O Si Si Si O O O O O O O Si O O O O O Si O O O O O O O O O O Si Si Si O Si O O O Si O O O Si Si O O Si Si Si O Si O Si Si O O Si O Si Si O Hf O O Hf Hf Hf O O Hf Hf O O O O Hf O O O O Hf Hf Hf Hf Hf O O O O Hf Hf O O O Hf O Hf O O O Hf Hf O O Hf O O Hf O Hf O O O Hf Hf O O O O O O Hf O O O O O O O O O O O O Gd O O Ra O Gd Gd Ra Gd O O O Gd O O Gd O", "tags": "0110111011010100010100100010011100100001110011011111110100010000010011112111221212211112112211111122211222221222112122222212122111112212221211111111111111111111111", "positions_angstrom": [[2.528, 2.356, 7.946], [2.741, 7.845, 11.074], [9.487, 1.159, 10.514], [9.384, 2.866, 5.673], [5.623, 3.301, 12.99], [0.292, 3.53, 11.695], [7.109, 5.073, 11.695], [5.701, 1.542, 8.331], [0.437, 5.989, 12.493], [2.791, 6.816, 9.875], [9.777, 0.232, 5.942], [1.992, 5.438, 10.418], [1.121, 2.605, 8.72], [1.408, 1.871, 15.648], [4.651, 5.591, 5.403], [5.046, 5.304, 8.557], [5.757, 1.38, 6.718], [9.321, 10.074, 9.972], [10.267, 6.33, 7.758], [10.394, 2.189, 15.095], [6.161, 8.542, 8.06], [0.676, 4.146, 8.563], [5.224, 9.276, 10.331], [8.3, 8.687, 6.391], [2.06, 7.514, 8.544], [2.782, 2.344, 6.327], [0.681, 0.958, 12.559], [6.246, 7.569, 5.617], [6.214, 5.723, 7.525], [2.5, 2.605, 14.684], [10.407, 9.237, 10.779], [7.958, 6.153, 10.828], [2.756, 3.814, 5.639], [6.211, 10.37, 6.244], [3.536, 10.48, 12.161], [10.495, 1.789, 7.878], [9.468, 9.701, 8.397], [2.093, 6.323, 6.234], [4.251, 1.66, 6.105], [4.728, 1.512, 10.655], [1.409, 1.968, 10.172], [6.95, 7.11, 10.016], [6.706, 8.83, 6.563], [8.045, 3.649, 6.259], [4.932, 10.487, 11.344], [7.014, 2.596, 10.708], [3.29, 5.213, 6.222], [6.175, 0.102, 12.389], [1.615, 8.108, 17.271], [4.368, 6.427, 9.537], [1.336, 4.834, 11.777], [8.252, 3.116, 13.061], [7.74, 9.643, 10.137], [5.983, 8.968, 14.525], [1.117, 7.121, 7.272], [7.009, 3.453, 12.12], [1.428, 1.684, 5.678], [7.371, 4.934, 5.431], [9.78, 4.975, 8.524], [0.229, 1.888, 11.327], [6.162, 5.963, 5.92], [6.855, 2.518, 6.282], [9.676, 9.382, 6.826], [8.59, 4.231, 7.699], [10.389, 1.69, 6.246], [6.558, 8.65, 9.631], [3.717, 4.89, 7.752], [0.492, 8.458, 6.581], [6.183, 10.465, 14.029], [9.096, 5.408, 9.938], [5.743, 2.412, 9.706], [9.779, 7.015, 13.0], [4.194, 9.395, 23.226], [4.336, 4.656, 17.797], [0.736, 3.1, 19.344], [9.671, 6.079, 17.455], [2.445, 2.994, 22.796], [2.446, 8.243, 22.793], [0.681, 4.44, 17.839], [7.697, 6.954, 23.162], [6.264, 0.903, 17.248], [4.194, 5.579, 21.695], [5.945, 8.242, 22.794], [1.686, 2.624, 17.093], [7.533, 4.324, 15.806], [4.042, 8.18, 18.83], [7.618, 0.573, 19.454], [0.699, 0.329, 21.695], [0.53, 0.584, 19.624], [0.806, 8.333, 19.527], [0.693, 4.144, 23.219], [5.944, 9.709, 21.406], [2.397, 1.698, 19.092], [5.893, 1.83, 19.063], [5.783, 7.262, 19.078], [0.491, 9.758, 17.998], [7.69, 4.601, 17.901], [7.747, 6.068, 19.462], [0.696, 6.955, 23.162], [4.196, 1.704, 23.168], [2.446, 4.458, 21.404], [7.844, 10.041, 17.571], [2.603, 4.891, 14.847], [9.447, 9.713, 21.402], [2.447, 1.732, 21.214], [9.448, 6.984, 21.208], [9.445, 2.992, 22.789], [0.696, 9.396, 23.22], [9.446, 2.06, 19.13], [7.692, 4.143, 23.215], [5.942, 1.73, 21.208], [7.696, 1.703, 23.159], [9.607, 7.134, 19.198], [2.376, 7.149, 19.023], [5.945, 6.981, 21.21], [9.519, 0.813, 17.551], [5.943, 2.993, 22.789], [9.444, 4.461, 21.401], [9.451, 1.733, 21.206], [0.695, 5.578, 21.694], [2.448, 6.98, 21.21], [7.695, 0.327, 21.693], [9.05, 8.919, 18.724], [4.195, 4.146, 23.222], [5.939, 5.949, 17.544], [7.694, 5.578, 21.694], [4.195, 0.328, 21.699], [0.716, 5.755, 19.52], [7.691, 3.175, 19.366], [9.109, 6.34, 14.309], [4.24, 5.767, 19.551], [4.281, 0.688, 19.612], [2.448, 9.707, 21.402], [9.446, 8.245, 22.79], [6.538, 8.583, 17.832], [4.195, 6.953, 23.166], [0.696, 1.704, 23.166], [5.943, 4.46, 21.399], [6.005, 3.408, 17.651], [7.696, 9.394, 23.219], [9.402, 3.524, 17.56], [3.916, 3.027, 18.827], [0.777, 4.867, 15.648], [2.271, 10.66, 17.921], [4.928, 0.969, 14.49], [10.49, 8.392, 13.541], [3.684, 2.154, 12.928], [2.489, 5.51, 17.562], [5.387, 3.958, 9.393], [6.232, 6.406, 14.503], [8.648, 7.182, 11.878], [0.405, 7.244, 15.71], [1.588, 9.279, 12.088], [3.972, 9.444, 16.432], [9.771, 10.613, 14.559], [2.534, 4.407, 12.815], [1.396, 0.245, 15.483], [7.527, 0.655, 14.698], [6.144, 2.564, 15.574], [9.569, 9.156, 16.234], [2.519, 6.798, 14.752], [9.358, 4.06, 14.69], [4.368, 4.412, 15.697]]}, "run_times": ["melt and quench of 2 cells with the learned potential PET-MAD, 64 runs (163 atoms): 2,218 to 5,334 s each on 4 vCPUs (AMD EPYC, Intel Xeon).", "r²SCAN relaxation in VASP, 128 runs (163 atoms): 1,166 to 4,806 s each on 16 vCPUs (AMD EPYC, Intel Xeon).", "HSE06 single point in VASP, 4 runs (163 atoms): 1,309 to 2,585 s each on 16 vCPUs (AMD EPYC, Intel Xeon)."]}